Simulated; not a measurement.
{"title": "On bare anatase TiO₂(101), one Ti atom takes 3 OCH₃", "sort": "removal by an acid", "process": "A model of a step in thermal atomic layer etching. Materials and reagents are varied systematically, so this pair needn't be a known or workable etch.", "surface": "bare anatase TiO₂(101). The reacting atom is one of the top Ti atoms, chosen for its low coordination. It starts with 5 O as neighbours.", "notation": "Each energy is that of its equation's right side less the left, so it's negative where energy is released. What isn't in square brackets is a gas.", "series": [{"series": "On oxides, a metal atom takes 3 OCH₃", "what_changes": "the surface", "here": "bare anatase TiO₂(101)"}, {"series": "On bare anatase TiO₂(101), one Ti atom takes 3 of an anionic ligand", "what_changes": "the ligand", "here": "OCH₃"}, {"series": "On bare anatase TiO₂(101), one Ti atom takes one OCH₃ after another", "what_changes": "their number", "here": 3}], "method": {"slab": "The slab was cut from the bulk crystal, with 4 corrugated layers, of which the lowest is held. Its back is bare and relaxed. For this record DFT relaxed all but the 48 held atoms of the slab's 192 (Ti₆₄O₁₂₈), in a periodic cell of 12.73 by 12.73 Å at 107° (1.55 nm²) that is 32.5 Å high.", "dft": "Plane-wave PAW DFT in our DFT code, with a cutoff of 570 eV (around which the plane waves fade out), the Γ point alone, Gaussian smearing of 0.02 eV and a dipole correction. Each gas is one molecule in a box, at the same cutoff. Structures were converged on r²SCAN+rVV10's own forces, to 0.03 eV/Å unless a doubt says otherwise, by our optimiser, in which a learned potential only chooses the next point. Each energy is then a single point with a search for lower electronic states, magnetic ones included. The values in HSE06-D3(BJ), rev-vdW-DF2, RPBE and ωB97M-V are such single points on r²SCAN+rVV10's structures, and not those methods' own minima or saddles. RPBE has no dispersion term, so can put a state that dispersion binds, as it does a large adsorbed molecule, far too high.", "search": "Each changed surface was searched with the potential PET-MAD-S 1.6, learned from r²SCAN without spin, with D3(BJ) added, in 432 to 480 relaxations from random starts, short hot dynamics, ligands placed anew, hops of anions and hops of protons. Only forms in which every ligand is whole and bonded to the reacting atom, and no other metal atom has moved by over 1.6 Å, were counted. Those counts include a deeper search, from new starts and with more moves of anions, for the surface with 2 OCH₃ on its Ti atom and 2 H on its O atoms and the surface with 3 OCH₃ on its Ti atom and 3 H on its O atoms. Molecules' shapes and spins were searched with the learned potential OrbMol-v2. DFT relaxed the lowest one or few of each, and its own lowest is given. A lower form may exist."}, "known_errors": ["This sort missed our check against whether acetylacetone etches oxide powders continuously, a little or not at all, which tests only an order. Over 9 cases, the energy of an atom's whole removal from one flat face in r²SCAN+rVV10 put 7 of 20 like pairs (35%) in the measured order, where the mark was 75% and chance gives 50%. So these energies alone don't tell which oxides an acid etches. No other acid was tested. Split afterwards, 4 of 6 pairs of one valence were right, but only 3 of the other 14. The likely reason is that these energies lack the entropy of the gas that is used up, and so favour a metal that takes more ligands.", "A search with twice the effort and another seed led DFT to a form of one of the changed surfaces over 0.1 eV lower in 11 of 46 repeated cases (by up to 1.33 eV). Those repeats were made without any deeper search. On halides, slabs with 1.5 to 2.1 times the atoms changed 12 cases' energies by 0.076 eV on average (2.1% of their mean size), and by at most 0.22. VASP, on the same structures and where it found the same total moments, changed 26 cases' energies by 0.035 eV on average (1.3% of their mean size), and by at most 0.18. A finer k-mesh changed 24 cases' energies by 0.007 eV on average (0.2% of their mean size), and by at most 0.08.", "With two or more ligands on the atom, one search alone can miss a far lower form. ", "Molecules and crystals passed our check of the changes between like cases, against measured or tabulated enthalpies, which include the vibrations that these energies lack. r²SCAN+rVV10's mean errors, with their shares of the enthalpies' mean size, were 0.17 eV (5%) for 19 sublimations of halides, 0.10 eV (9%) for 13 gaseous dimers and adducts, 0.31 eV (33%) for 9 gas reactions that each exchange two to four F for Cl (half of it from InF₃ alone) and 0.33 eV (35%) for 4 reactions that form gaseous acetylacetonates. In the first two groups its values mostly lie above the enthalpies. On r²SCAN+rVV10's structures the four shares were 4, 8, 50 and 52% in HSE06-D3(BJ); 11, 10, 39 and 46% in rev-vdW-DF2; 43, 42, 41 and 53% in RPBE; 4, 5, 35 and 24% in ωB97M-V.", "Energies are electronic ones, extrapolated to no smearing, with no zero-point, thermal or entropy terms and no spin–orbit coupling. They hold for this slab and coverage, and the slab's size wasn't varied for this case.", "These are differences between minima. No barrier was calculated, nor any decomposition of the ligands, and each gas is the one written molecule, though some would condense or form larger ones."], "values": [{"quantity": "energy to take up the last ligand from its acid", "definition": "[the surface with 2 OCH₃ on its Ti atom and 2 H on its O atoms] + CH₃OH → [the surface with 3 OCH₃ on its Ti atom and 3 H on its O atoms]", "eV": {"r²SCAN+rVV10": -0.47, "HSE06-D3(BJ)": -0.34, "rev-vdW-DF2": -0.42, "RPBE": -0.19, "ωB97M-V": -0.53}, "agreement": "The 4 methods with dispersion agree on the sign, and span 0.19 eV, or 40% of r²SCAN+rVV10's value. RPBE, without dispersion, has the same sign as r²SCAN+rVV10."}], "notes": ["With 2 OCH₃, 1 of the surface's own O has changed site. That state's energy includes this, on which the methods can differ much.", "In the search for the surface with 3 OCH₃ on its Ti atom and 3 H on its O atoms, the learned potential met a form 0.58 eV below its own lowest, in which a ligand was no longer bonded to the reacting atom, and which DFT didn't calculate. That form was passed over, so the state may be metastable.", "With 3 OCH₃, the Ti atom has moved 4.0 Å from its site, and is already partly removed."], "states": {"about": "All of these are r²SCAN+rVV10's, unless a key names another method. An atom's number is its place in the cell, and a bonded neighbour is any atom within about 1.3 times the sum of the covalent radii. A slab's gap and edges are those of the whole thin slab at its k-points, surface states and underside included, so they aren't the material's own. The dipole is the whole cell's, and is positive where its positive end is on top. Numbers differ from state to state. Positions are those of the reacting atom, its ligands and their bonded neighbours, or of the atoms around a vacancy, with the vacuum along +z.", "each": [{"state": "the starting surface", "formula": "Ti₆₄O₁₂₈", "bonded_neighbours_Å": {"Ti181": "O149 1.77, O189 1.82, O173 1.97, O175 1.97, O164 2.03"}, "bonds_that_tie_it_to_the_surface_Å": {"Ti181": [1.77, 1.82, 1.97, 1.97, 2.03]}, "bader_charges_e": {"Ti181": 2.29}, "gap_eV": {"r²SCAN+rVV10": 2.84, "HSE06-D3(BJ)": 3.98}, "band_edges_from_the_vacuum_eV": {"r²SCAN+rVV10": {"highest_filled": -7.83, "lowest_empty": -4.99}, "HSE06-D3(BJ)": {"highest_filled": -8.55, "lowest_empty": -4.58}}, "dipole_e_Å": 0.01, "positions_Å": "O149 4.03 8.75 16.42; O164 6.37 7.03 17.39; O173 4.08 6.37 18.14; O175 6.32 9.41 18.14; Ti181 4.79 8.19 17.92; O189 3.51 9.14 18.80"}, {"state": "the surface with 2 OCH₃ on its Ti atom and 2 H on its O atoms", "formula": "Ti₆₄C₂H₈O₁₃₀", "other_starts_relaxed_by_dft_lie_higher_by_eV": [0.13, 0.37], "bonded_neighbours_Å": {"Ti181": "O193 1.79, O173 1.95, O164 1.98, O175 1.98, O199 1.99, O149 2.10", "H198": "O189 0.97", "H204": "O189 0.97"}, "bonds_that_tie_it_to_the_surface_Å": {"Ti181": [1.95, 1.98, 1.98, 2.1]}, "ligands'_bonds_to_metal_atoms_Å": ["OCH₃: O193–Ti181 1.79", "OCH₃: O199–Ti157 2.00, O199–Ti181 1.99"], "rise_from_its_starting_place_Å": 0.38, "bader_charges_e": {"Ti181": 2.35, "O193": -1.11, "O199": -1.19, "sum over the ligands": -1.05}, "gap_eV": {"r²SCAN+rVV10": 2.76, "HSE06-D3(BJ)": 3.88}, "dipole_e_Å": 0.54}, {"state": "the surface with 3 OCH₃ on its Ti atom and 3 H on its O atoms", "formula": "Ti₆₄C₃H₁₂O₁₃₁", "other_starts_relaxed_by_dft_lie_higher_by_eV": [0.44, 0.52, 0.75, 0.76, 0.86, 0.93], "bonded_neighbours_Å": {"Ti181": "O189 1.77, O200 1.78, O195 1.93, O205 1.93, O176 2.16", "H193": "O173 0.97", "H194": "O164 0.98", "H210": "O175 0.97"}, "bonds_that_tie_it_to_the_surface_Å": {"Ti181": [1.77, 2.16]}, "ligands'_bonds_to_metal_atoms_Å": ["OCH₃: O195–Ti181 1.93, O195–Ti184 2.09", "OCH₃: O200–Ti181 1.78", "OCH₃: O205–Ti181 1.93, O205–Ti182 2.09"], "rise_from_its_starting_place_Å": 2.15, "bader_charges_e": {"Ti181": 2.28, "O195": -1.2, "O200": -1.15, "O205": -1.2, "sum over the ligands": -1.7}, "gap_eV": {"r²SCAN+rVV10": 2.85, "HSE06-D3(BJ)": 3.99}, "band_edges_from_the_vacuum_eV": {"r²SCAN+rVV10": {"highest_filled": -6.79, "lowest_empty": -3.94}, "HSE06-D3(BJ)": {"highest_filled": -7.54, "lowest_empty": -3.55}}, "dipole_e_Å": 0.89, "positions_Å": "O164 6.22 7.14 17.29; O173 3.96 6.23 18.34; O175 6.42 9.57 18.34; O176 1.10 10.91 18.26; Ti181 2.03 10.23 20.07; Ti182 -0.45 9.69 18.12; Ti184 1.80 12.76 18.12; O189 3.18 9.38 19.02; H193 3.87 7.17 18.54; H194 5.52 7.65 16.83; O195 2.39 12.12 20.03; C196 3.00 12.97 20.99; H197 4.06 13.11 20.73; H198 2.49 13.94 20.98; H199 2.92 12.52 21.98; O200 2.53 9.86 21.74; C201 3.28 9.31 22.79; H202 4.08 8.67 22.39; H203 3.72 10.10 23.39; H204 2.63 8.70 23.42; O205 0.33 9.33 20.03; C206 -0.29 8.49 21.00; H207 -0.11 7.44 20.74; H208 0.12 8.70 21.98; H209 -1.37 8.69 21.00; H210 5.49 9.38 18.54"}, {"state": "CH₃OH", "formula": "CH₄O", "bonded_neighbours_Å": {"H1": "O2 0.96"}, "bader_charges_e": {"H1": 0.56, "O2": -1.11}}]}, "run_times": ["r²SCAN+rVV10 relaxation in our DFT code, with the learned potential PET-MAD choosing the steps, 11 runs (192 to 210 atoms): 99 to 292 s each on 16 vCPUs (AMD EPYC, Intel Xeon).", "r²SCAN+rVV10 single point in our DFT code, with a search for lower electronic states, 11 runs (192 to 210 atoms): 188 to 608 s each on 16 vCPUs (AMD EPYC, AMD EPYC 9755, Intel Xeon).", "search for low forms with the learned potential PET-MAD and D3(BJ), 7 runs (195 to 210 atoms): 2,550 to 7,698 s each on 16 vCPUs (AMD EPYC).", "search for low forms with the learned potential PET-MAD and D3(BJ) (192 atoms): 4,160 s on 32 vCPUs (AMD EPYC).", "rev-vdW-DF2 single point in our DFT code, with a search for lower electronic states, 3 runs (192 to 210 atoms): 108 to 201 s each on 16 vCPUs (AMD EPYC).", "RPBE single point in our DFT code, with a search for lower electronic states, 3 runs (192 to 210 atoms): 92 to 131 s each on 16 vCPUs (AMD EPYC, Intel Xeon).", "HSE06-D3(BJ) single point in our DFT code, with a search for lower electronic states (192 atoms): 30 s on one H200.", "ωB97M-V single point in our DFT code, with a search for lower electronic states (192 atoms): 55 s on one H200.", "HSE06-D3(BJ) single point in our DFT code, with a search for lower electronic states, 2 runs (204 to 210 atoms): 1,683 to 2,192 s each on 16 vCPUs (AMD EPYC, Intel Xeon).", "a run of our DFT code that needed more memory, 2 runs (204 to 210 atoms): 1,168 to 1,612 s each on 16 vCPUs (Intel Xeon).", "ωB97M-V single point in our DFT code, with a search for lower electronic states, 2 runs (204 to 210 atoms): 2,419 to 3,073 s each on 32 vCPUs (AMD EPYC 9755, Intel Xeon).", "search for a molecule's low forms with the learned potential OrbMol-v2 (6 atoms): 9 s on 8 vCPUs (Intel Xeon).", "r²SCAN+rVV10 relaxation of a molecule in our DFT code, with the learned potential OrbMol-v2 choosing the steps (6 atoms): 14 s on 16 vCPUs (AMD EPYC).", "r²SCAN+rVV10 single point of a molecule in our DFT code, with a search for lower electronic states (6 atoms): 38 s on 8 vCPUs (AMD EPYC).", "rev-vdW-DF2 single point of a molecule in our DFT code, with a search for lower electronic states (6 atoms): 20 s on 8 vCPUs (AMD EPYC).", "RPBE single point of a molecule in our DFT code, with a search for lower electronic states (6 atoms): 15 s on 8 vCPUs (AMD EPYC).", "HSE06-D3(BJ) single point of a molecule in our DFT code, with a search for lower electronic states (6 atoms): 24 s on 8 vCPUs (AMD EPYC).", "ωB97M-V single point of a molecule in our DFT code, with a search for lower electronic states (6 atoms): 80 s on 8 vCPUs (AMD EPYC)."]}